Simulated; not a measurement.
{"formula": "Cu2CdSiTe2Se2", "space_group": "Fmm2", "property": "point defect", "of": {"defect": "F on Se's site"}, "method": {"name": "HSE06 supercell at one k-point, with the atoms held where r²SCAN+rVV10 left them after a search in PBEsol, and corrected for its size", "program": "VASP 6.6.1, with our DFT code for the band gap and the permittivities, and pydefect 0.10.1 for the correction"}, "notes": ["Charges from +1 to −1 were calculated, in a supercell of 48 atoms whose images lie 11.0 Å apart. There, at one mean-value k-point, away from Γ, VASP relaxed eleven defect structures with PBEsol, and then, with r²SCAN+rVV10, the best at each charge that the defect held. A relaxation stops, often at its first step in the second functional, once it is predicted to gain under 4 meV more in the first or 8 meV in the second, and that gain is counted. One that runs out of steps may have up to 50 meV left. The size correction (after Kumagai and Oba) uses a static permittivity of 11.5 to 12.5 by axis.", "Only the nearest neighbours are listed, so longer bonds may be left out.", "A shallow level's depth isn't the hybrid's own, since the model takes its mass and permittivity from the study in r²SCAN.", "The remaining notes are on the crystal's structure and ground state.", "r²SCAN+rVV10 puts Cu's and Ag's filled d levels too high, so such a compound's gap is typically 0.6 to 1.1 eV too narrow, and can close."], "caution": "Some of these results are doubtful; see the notes after them.", "structure": {"cell": {"a": 8.347, "b": 8.419, "c": 11.27}, "sites": [["Cu", "8b", 0.25, 0.25, 0], ["Cd", "4a", 0, 0, 0.2271], ["Si", "4a", 0, 0, 0.7296], ["Te", "8c", 0, 0.2308, 0.8715], ["Se", "8d", 0.2215, 0, 0.6047]], "relaxed_in": "r²SCAN+rVV10", "starting_structure": "a calculated one from the Open Quantum Materials Database"}, "values": {"host_band_gap_eV": 1.18, "stable_charges": [1, 0], "transition_levels": [{"charges": "+1/0", "above_valence_band_eV": 1.17, "below_conduction_band_eV": 0.01, "kind": "shallow donor"}]}, "ground_state": {"method": "r²SCAN+rVV10", "program": "our DFT code", "energy_above_hull_meV_per_atom": 32, "magnetic_order": "none"}, "notes_on_the_results": {"notes": ["VASP then ran HSE06 on three of the defect's structures and on the perfect cell, with the atoms held. Those are the states that were stable in r²SCAN or might become so, and the hybrid hasn't tested any other charge. The valence-band top is the perfect cell's highest level, moved by r²SCAN's step from its k-point to the true top, and the gap of 1.2 eV is HSE06's by our DFT code. These values leave out spin–orbit coupling, which narrows the ground state's gap by 0.09 eV.", "As the Fermi level rises through the gap, the defect's charge goes from +1 to 0. (+1/0) is shallow: no deeper state of its electron was found, and a hydrogen-like model with a calculated band mass of 0.14 free-electron masses binds it by roughly 0.013 eV. No negative state was found to be stable in the gap (though the crossing (+1/−1) lies only 0.17 eV inside the conduction band).", "Counting from the valence-band top, the study from r²SCAN+rVV10's energies, in the same gap, has (+1/0) shallow, about 0.013 eV from the conduction-band bottom by a hydrogen-like model.", "At a charge of +1, it has 1 Si at 1.62 Å, where Se had 1 Si at 2.32 Å, 2 Cu at 2.42 Å and 1 Cd at 2.70 Å (of which 2 Cu are now 3.53 to 3.58 Å away and 1 Cd is now 3.70 Å away), and lies 0.8 Å off the site, and 2 Cu atoms have moved 0.7 Å away from the defect's site.", "In HSE06 some of the charge is in a band at a charge of 0, so that state is left out.", "These further numbers aren't settled. A state at a charge of 0 isn't counted, since some of the charge is in a band. If it is counted, then by HSE06's own states, at +1, 0 and −1, (+1/0) lies 0.61 eV inside the conduction band. The energy of so spread an electron depends on the cell. At its one k-point, the perfect crystal's lowest empty level lies 0.88 eV above the conduction-band bottom, and the electron gains up to 0.11 eV by exchange with itself."], "on_the_method": {"known_error": "Twenty donors' levels were 0.13 eV from measured ones on average, but the eight deeper than 0.1 eV were 0.3 off and the worst 1.2."}}, "run_times": {"this_property": ["Our DFT code, r²SCAN single point, 2 runs (8 atoms): 12 s (4×4×4 k-mesh) and 23 s (200 k-points) on 4 vCPUs (AMD EPYC).", "Our DFT code, r²SCAN single point with band energies, 4 runs (8 atoms): from 16 s (5×5×5 k-mesh, bands at 4 k-points) to 46 s (128 k-points, bands at 110 k-points) on 4 vCPUs (AMD EPYC), summing to 99 s.", "Our DFT code, HSE06 single point with band energies (8 atoms, 75 k-points, bands at 1 k-point): 63 s on 16 vCPUs (AMD EPYC).", "Our DFT code, r²SCAN DFPT Γ-point phonons, permittivity and Born charges with their ground state (8 atoms, 200 k-points, further k-points of its own for the field's response): 97 s on 16 vCPUs (AMD EPYC).", "pydefect, finite-size charge corrections, 12 runs: 1 to 3 s each on 4 vCPUs (AMD EPYC), summing to 24 s.", "Its runs, timed or not, include those on the perfect crystal, and the semilocal search for the defect's structures."]}}